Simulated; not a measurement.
{"formula": "LaY2Ga4", "space_group": "Immm", "property": "orbital make-up of the electronic states", "method": {"name": "r²SCAN, with Löwdin's projections of the states", "program": "our DFT code", "known_error": "In our tests on 61 crystals, our DFT code and VASP agreed within 0.05 eV on a centre and 1 point on a share nine times in ten, but another choice of orbitals often changes a share by 10 to 60% of itself, and typically moves a centre by 0.1 eV, or by 0.3 for an early metal's d and 0.7 for a metal's p."}, "notes": ["Our DFT code projects the states on free atoms' orbitals, made orthogonal by Löwdin's method, and our own script averages over energy, so counts and shares are approximate.", "A shell's centre is the mean energy of the middle 80% of its filled states, over all its element's atoms, and its marks are the means around their 10% and 90% points. Its count includes its share of the bonds, so a formally empty shell has one too.", "Energies are from the Fermi level, and states are counted down to −12 eV, or −17 for La 5d, Y 4d, Ga 4s and Ga 4p. A shell may have gaps between its marks, so its centre is a mean and needn't be a level. Weight in a distant band can pull a mark far out, and the centre too.", "Densities of states are of both spins, and are converged to about 5%, except beside narrow peaks and in dips. Those at the Fermi level are averaged over about 0.1 eV, so beside a steep edge they take in its tail.", "The rest of the states lies in shells that aren't named, such as most elements' outer s, or in no orbital, as between the atoms. Most metals' empty p shells aren't projected on, so their neighbours' counts and shares take in part of that weight.", "The d shells of La and Y are wide enough to take in part of the neighbours' states, so their weight in the filled states and at the Fermi level can be too high.", "The f shell of La is empty in the free atom, so its count is mixed in from other states, and its weight in the filled states and at the Fermi level depends much on the projection."], "values": {"filled_shells": {"La 5d": {"electrons_per_atom": 2.0, "centre_eV": -1.8, "lower_mark_eV": -6.7, "upper_mark_eV": -0.3}, "La 4f": {"electrons_per_atom": 0.1, "centre_eV": -1.33, "lower_mark_eV": -4.6, "upper_mark_eV": -0.2}, "Y 4d": {"electrons_per_atom": 1.9, "centre_eV": -1.6, "lower_mark_eV": -5.8, "upper_mark_eV": -0.3}, "Ga 4s": {"electrons_per_atom": 1.0, "centre_eV": -6.39, "lower_mark_eV": -8.4, "upper_mark_eV": -3.0}, "Ga 4p": {"electrons_per_atom": 2.4, "centre_eV": -2.06, "lower_mark_eV": -6.3, "upper_mark_eV": -0.6}}, "states_at_the_fermi_level_per_eV_per_atom": 0.54, "mean_states_per_eV_per_atom_in_ranges_from_the_fermi_level": {"−1.5 to 0 eV": 0.8, "−0.3 to 0 eV": 0.42, "0 to 0.3 eV": 0.57, "0 to 1.5 eV": 0.47}, "shares_at_the_fermi_level_percent": {"Y 4d": 52, "Ga 4p": 23, "La 5d": 18, "La 4f": 2, "Ga 4s": 2, "the rest": 4}, "states_at_the_fermi_level_per_eV_per_atom_of_its_element": {"La 5d": 0.67, "La 4f": 0.08, "Y 4d": 0.98, "Ga 4s": 0.018, "Ga 4p": 0.21}}, "structure": {"cell": {"a": 4.167, "b": 4.404, "c": 18.269}, "sites": [["La", "2a", 0, 0, 0], ["Y", "4j", 0.5, 0, 0.1844], ["Ga", "4i", 0, 0, 0.4313], ["Ga", "4j", 0.5, 0, 0.3519]], "relaxed_in": "r²SCAN", "starting_structure": "a calculated one from the Alexandria database"}, "ground_state": {"method": "r²SCAN", "program": "our DFT code", "energy_above_hull_meV_per_atom": 7, "magnetic_order": "none"}, "notes_on_the_results": {"notes": ["Within 1.5 eV of the Fermi level the density of states, per eV and atom and averaged over about 0.1 eV, is highest (1.49) at −0.70 eV. It stays above half of that from −1.13 to −0.43 eV. Within 1.5 eV of the Fermi level it is lowest (0.34) at +1.30 eV."]}, "run_times": {"this_property": ["Our DFT code, r²SCAN single point with density of states (7 atoms, 9×9×9 k-mesh, 16×16×16 k-mesh for the density of states): 31 s on 16 vCPUs (AMD EPYC)."]}}